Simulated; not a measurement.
{"formula": "Gd4Co3Ga16", "space_group": "P4/mmm", "property": "altermagnetism and spin splitting", "method": {"name": "r²SCAN", "program": "The DFT code and BoltzTraP2 26.3.1", "known_error": "Its classing of a given order agreed with a second analysis for all 137 antiferromagnets in our tests, and r²SCAN overstated the largest splitting by 40% in the one metal that we set against photoemission (Yang et al., arXiv:2405.12575)."}, "notes": ["These values belong to the calculated collinear order, which may well not be the real one, and another order would have others.", "In the calculated order, spins are opposed in all of the Gd–Gd pairs at 4.24 Å and in none at 4.33 Å. The real crystal's pattern can be another.", "The remaining notes are on the crystal's structure and ground state.", "r²SCAN can choose the wrong magnetic order in a metal."], "caution": "Some of these results are doubtful; see the notes after them.", "structure": {"cell": {"a": 5.999, "c": 11.057}, "sites": [["Gd", "4i", 0, 0.5, 0.1956], ["Co", "1a", 0, 0, 0], ["Co", "2e", 0, 0.5, 0.5], ["Ga", "2g", 0, 0, 0.2194], ["Ga", "2h", 0.5, 0.5, 0.1929], ["Ga", "4j", 0.281, 0.281, 0], ["Ga", "8r", 0.249, 0.249, 0.3858]], "relaxed_in": "r²SCAN", "starting_structure": "a calculated one from the Materials Project"}, "values": {"is_altermagnet": true, "largest_spin_moment_within_a_sphere_μB": 7.09, "wave_type": "d", "mean_splitting_in_the_top_1_eV_of_filled_states_eV": 0.046, "mean_splitting_in_the_bottom_1_eV_of_empty_states_eV": 0.054, "largest_splitting_in_those_filled_states_eV": 0.298, "largest_spin_polarisation_of_a_current_percent": 9, "is_clearly_below_other_sorts_of_order": false, "best_other_order_less_best_altermagnet_meV_per_magnetic_atom": 0.5}, "ground_state": {"method": "r²SCAN", "program": "dft", "energy_above_hull_meV_per_atom": 0, "magnetic_order": "antiferromagnetic"}, "notes_on_the_results": {"notes": ["It is an altermagnet, of d-wave type. No translation or inversion takes one spin's atoms to the other's, but a fourfold rotation does. So the two spins' bands are split, with a sign that changes across two surfaces through Γ. Of the orders that were searched, the best that isn't an altermagnet lies within 4 meV per Gd of it, which is too close to rank. That compares the best order of each sort on the structure and k-points of the search's rougher runs, and so leaves out what each gains by relaxing. An order that alternates from cell to cell is no altermagnet. For each of the 5 distinct ways to double the cell, the one that is most like this order was also run, with no atom moved from this order's own relaxed structure. The lowest of those, which alternates across the (110) planes, lies within 4 meV per Gd of it, which is too close to rank. The energy that is given for the best other order counts the lowest of the doubled cells too.", "The splittings leave out spin–orbit coupling, and are between each band and the same band of the other spin at its k-point. A mean splitting is over a mesh of 251 k-points that is skewed to keep off the planes where symmetry allows no splitting. The largest splitting found in the top 1 eV of the filled states is 0.30 eV, between −0.05 and +0.25 eV from the Fermi level, at a point near k = (0.38, 0, 0.5). Bands are paired in order of energy, which understates a splitting where they cross. By BoltzTraP2, at 300 K and with one relaxation time for both spins, a current is polarised by up to 9%, one way along [0 1 0] and the other way along [1 0 0]. Here k is in the reciprocal axes of the conventional cell."]}, "run_times": {"this_property": ["r²SCAN single point with band energies (23 atoms, 216 k-points, bands at 125 k-points, spin-polarised): 99 s on 16 vCPUs (AMD EPYC).", "BoltzTraP2, band interpolation and Boltzmann transport for one spin (23 atoms, 9 bands, 107 irreducible k-points): 3 s on 16 vCPUs (AMD EPYC).", "r²SCAN single point, 6 runs (spin-polarised): from 39 s to 1.9 min (both of those: 46 atoms, 64 k-points) on 16 vCPUs (AMD EPYC), summing to 6.7 min.", "Together these used 2.2 vCPU-hours."]}}